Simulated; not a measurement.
{"reaction": "InMe2(SiMe3) → InMe2 + SiMe3", "what": "Loss of SiMe3 from dimethyl(trimethylsilyl)indium as a radical, in the gas", "ligands": {"Me": "methyl", "SiMe3": "trimethylsilyl"}, "about": "Each species is calculated as one uncharged molecule in vacuum, in its lowest form found, whatever its form in a real solid, liquid or vapour. Molecules are chosen to fill series, and some have never been made.", "series": ["Loss of SiMe3 from MMe2(SiMe3) as a radical, in the gas", "Loss of X from InMe2X as a radical, in the gas", "Loss of SiMe3 from In(SiMe3)Z2 as a radical, in the gas"], "method": {"program": "The DFT code, in Gaussian basis sets, with all electrons and scalar relativity (X2C).", "structures": "Shapes, conformers and spins were searched with the learned potential OrbMol-v2. The lowest few of each spin were then relaxed in PBE0-D3(BJ), which also gave the harmonic vibrations. That used x2c-TZVPPall on C and H, and the energies' basis on other atoms.", "energies": "Single points on those structures, each with a search for lower electronic states, in x2c-TZVPPall (quadruple zeta from K on) with added diffuse functions, and with no counterpoise correction. Open shells are unrestricted, and so is a singlet where that lowers it. Each species has the spin that is lowest in ωB97M-V, which is the main method. ωB97M(2) is a double hybrid.", "CCSD(T)": "On restricted Hartree–Fock orbitals, in x2c-TZVPPall, plus MP2's change on going to x2c-QZVPPall with added diffuse functions. Hf to Hg instead have cc-pwCVTZ-PP and cc-pwCVQZ-PP, with core potentials. The valence is correlated, with any shells just under it, and the rest is frozen. It isn't extrapolated to a complete basis.", "thermal_terms": "An ideal gas at 1 bar, of rigid rotors with PBE0-D3(BJ)'s unscaled harmonic vibrations. The entropy of modes under about 100 cm⁻¹ is damped by Grimme's formula. Only one conformer counts, so entropies and free energies of floppy molecules are rough. All the methods share these terms, and the spin–orbit shift.", "charges_and_bond_orders": "Intrinsic charges and spin populations come from the DFT code's own form of intrinsic atomic orbitals, and bond orders are Wiberg–Mayer indices in similar orbitals.", "spin_orbit_coupling": "Its shift is that of self-consistent two-component PBE0, in a triple-zeta basis with spin–orbit core potentials on heavy atoms. A light degenerate radical has its first-order lowering instead, and a free F, Cl or Br atom has its hydride's shift plus that lowering (an atom's from the DFT code's built-in PBE atom)."}, "check_against_measurements": "This reaction counts as unchecked, as the check had too few cases like it. On 36 measured main-group bond enthalpies (nearly all to H, halogens or alkyls, and none of them to Ga or In), ωB97M-V is off by a mean of 10 kJ/mol (3.1%), and passes the marks that were set beforehand.", "check_of_the_search": "Of 139 random reactions that were searched again, with 2.5 times the effort and other random starts, 0 of 263 species and 2 of 32 saddles came out over 4 kJ/mol lower. The largest fall in a barrier was 41 kJ/mol (13%). The reaction enthalpies moved by a mean of 0.1 kJ/mol (0.04%). That leaves out 1 whose repeat hadn't ended.", "products_less_reactants": {"enthalpy_at_298_K_kJ_per_mol": {"ωB97M-V": 262.0, "PBE0-D3(BJ)": 245.8, "r²SCAN-D4": 232.5, "ωB97M(2)": 259.7, "CCSD(T)": 257.9}, "agreement": "The 5 values agree on its sign. They span 30 kJ/mol, or 11% of ωB97M-V's.", "its_parts_kJ_per_mol": {"ωB97M-V electronic energy": 269.4, "spin–orbit shift": 0.1, "PBE0-D3(BJ) zero-point energy": -6.6, "heating to 298 K": -0.9}, "PBE0-D3(BJ)_entropy_at_298_K_J_per_mol_K": 158, "ωB97M-V_Gibbs_energy_at_1_bar_kJ_per_mol": {"298 K": 215, "500 K": 181, "700 K": 147}, "D3(BJ)_dispersion's_part_of_PBE0's_value_kJ_per_mol": 10.7}, "the_broken_bond_in_PBE0-D3(BJ)": {"ligand": "SiMe3", "distances_Å": {"In–Si": 2.593}, "bond_order": 0.88, "relaxed_force_constant_N_per_m": 113, "ligand's_intrinsic_charge_e": -0.05, "ligand's_Bader_charge_e": -0.08, "electronic_energy_to_part_the_unrelaxed_fragments_kJ_per_mol": 255, "their_relaxation_afterwards_kJ_per_mol": {"the rest": -1, "the ligand": -2}}, "ceilings_on_the_rate": {"method": "A rough ceiling, as no path was searched: the equilibrium constant, times the rate at which the two products would rejoin if every collision of hard spheres 5 Å across did so, and at most kT/h. A barrier to rejoining, a change of spin or the need to line up makes the real rate lower, perhaps by powers of ten. It's the forward rate alone, in the high-pressure limit, so a small molecule at a reactor's pressure can be far slower, and a surface far faster. The rates aren't checked against measurements, and an error of 10 kJ/mol changes one 8-fold at 300 °C. The methods share their entropies, whose error can be tenfold too, and isn't in the spread.", "200 °C": {"log10_of_the_rate_per_s": {"ωB97M-V": -10.7, "PBE0-D3(BJ)": -8.9, "r²SCAN-D4": -7.5, "ωB97M(2)": -10.5, "CCSD(T)": -10.3}, "spread_across_methods_in_powers_of_ten": 3.3, "in_ωB97M-V": {"set_by": "the products' parting", "ΔH_kJ_per_mol": 260, "log10_of_the_prefactor_of_exp(−ΔH/RT)_per_s": 18.0}}, "300 °C": {"log10_of_the_rate_per_s": {"ωB97M-V": -5.6, "PBE0-D3(BJ)": -4.2, "r²SCAN-D4": -2.9, "ωB97M(2)": -5.4, "CCSD(T)": -5.3}, "spread_across_methods_in_powers_of_ten": 2.7, "in_ωB97M-V": {"set_by": "the products' parting", "ΔH_kJ_per_mol": 258, "log10_of_the_prefactor_of_exp(−ΔH/RT)_per_s": 17.9}}, "400 °C": {"log10_of_the_rate_per_s": {"ωB97M-V": -2.1, "PBE0-D3(BJ)": -0.8, "r²SCAN-D4": 0.2, "ωB97M(2)": -1.9, "CCSD(T)": -1.8}, "spread_across_methods_in_powers_of_ten": 2.3, "in_ωB97M-V": {"set_by": "the products' parting", "ΔH_kJ_per_mol": 257, "log10_of_the_prefactor_of_exp(−ΔH/RT)_per_s": 17.9}}}, "species": [{"species": "InMe2(SiMe3)", "name": "dimethyl(trimethylsilyl)indium", "formula": "C5H15InSi", "spin": "singlet", "starts_relaxed": {"by the learned potential": 24, "by DFT, until clearly higher": 1}, "in_PBE0-D3(BJ)": {"bonds_to_the_centre": [{"ligand": "Me", "count": 2, "distances_Å": {"In–C": 2.173}, "bond_order": 0.86, "relaxed_force_constant_N_per_m": 178, "ligand's_intrinsic_charge_e": -0.34}, {"ligand": "SiMe3", "count": 1, "distances_Å": {"In–Si": 2.593}, "bond_order": 0.88, "relaxed_force_constant_N_per_m": 113, "ligand's_intrinsic_charge_e": -0.05}], "angles_degrees": {"C–In–C": [114], "C–In–Si": [122, 124]}, "centre's_charge_e": {"intrinsic": 0.72, "Bader": 0.93}, "dipole_moment_D": 0.73, "highest_filled_level_eV": -6.22, "orbital_gap_eV": 4.89, "zero_point_energy_kJ_per_mol": 475.3, "entropy_at_298_K_J_per_mol_K": 519, "strongest_harmonic_infrared_bands_[cm⁻¹,km/mol]": [[735, 100], [854, 88], [862, 174], [1266, 52], [3127, 51]], "atoms_Å": "In 0.000 0.000 0.000; C -1.537 -1.475 0.429; H -1.233 -2.092 1.278; H -1.742 -2.124 -0.422; H -2.462 -0.966 0.710; C 0.533 1.232 1.708; H 1.306 1.961 1.468; H 0.889 0.599 2.524; H -0.351 1.762 2.069; C 2.480 1.493 -2.345; Si 1.057 0.260 -2.354; C 1.706 -1.397 -2.976; C -0.249 0.868 -3.571; H 3.283 1.168 -1.680; H 2.149 2.477 -2.007; H 2.900 1.606 -3.349; H 2.500 -1.785 -2.334; H 0.911 -2.145 -3.013; H 2.114 -1.289 -3.985; H 0.181 0.956 -4.573; H -0.638 1.849 -3.288; H -1.092 0.176 -3.628"}}, {"species": "InMe2", "name": "dimethylindium", "formula": "C2H6In", "spin": "doublet", "⟨S²⟩_in_ωB97M-V": 0.754, "starts_relaxed": {"by the learned potential": 16, "by DFT, until clearly higher": 1}, "in_PBE0-D3(BJ)": {"bonds_to_the_centre": [{"ligand": "Me", "count": 2, "distances_Å": {"In–C": 2.196}, "bond_order": 0.87, "relaxed_force_constant_N_per_m": 154, "ligand's_intrinsic_charge_e": -0.31}], "angles_degrees": {"C–In–C": [118]}, "centre's_charge_e": {"intrinsic": 0.63, "Bader": 0.77}, "centre's_intrinsic_spin_population": 0.71, "dipole_moment_D": 0.25, "highest_filled_level_eV": -4.88, "orbital_gap_eV": 2.68, "zero_point_energy_kJ_per_mol": 181.3, "entropy_at_298_K_J_per_mol_K": 340, "strongest_harmonic_infrared_bands_[cm⁻¹,km/mol]": [[467, 48], [718, 47], [3043, 39], [3134, 24], [3164, 14]], "atoms_Å": "In 0.000 0.000 0.000; C 1.225 0.946 -1.559; H 1.843 1.720 -1.097; H 1.878 0.186 -1.992; H 0.613 1.384 -2.345; C 0.968 -0.555 1.892; H 0.259 -0.539 2.718; H 1.372 -1.564 1.794; H 1.788 0.138 2.093"}}, {"species": "SiMe3", "name": "trimethylsilyl radical", "formula": "C3H9Si", "smiles": "C[Si](C)C", "spin": "doublet", "⟨S²⟩_in_ωB97M-V": 0.751}], "run_times": ["search over shapes, conformers and spins, with the learned potential OrbMol-v2, 3 runs (9 to 22 atoms): 19 to 97 s each on 4 vCPUs (AMD EPYC).", "PBE0-D3(BJ) relaxations and vibrations, in the DFT code (22 atoms): 209 s on 8 vCPUs (AMD EPYC).", "single points in four functionals, with PBE0's charges and bond orders, in the DFT code (22 atoms): 136 s on 8 vCPUs (AMD EPYC).", "PBE0-D3(BJ) relaxations and vibrations, in the DFT code, 2 runs (9 to 13 atoms): 36 to 76 s each on 4 vCPUs (AMD EPYC).", "single points in four functionals, with PBE0's charges and bond orders, in the DFT code, 2 runs (9 to 13 atoms): 38 to 70 s each on 4 vCPUs (AMD EPYC).", "PBE0 single points without and with spin–orbit coupling, in the DFT code (22 atoms): 15 s on 8 vCPUs (AMD EPYC).", "CCSD(T) in a triple-zeta basis, and MP2 in a quadruple-zeta one, in the DFT code (22 atoms): 205 s on 32 vCPUs (AMD EPYC).", "PBE0 single points without and with spin–orbit coupling, in the DFT code, 2 runs (9 to 13 atoms): 22 s each on 4 vCPUs (AMD EPYC).", "CCSD(T) in a triple-zeta basis, and MP2 in a quadruple-zeta one, in the DFT code (9 atoms): 49 s on 8 vCPUs (AMD EPYC).", "CCSD(T) in a triple-zeta basis, and MP2 in a quadruple-zeta one, in the DFT code (13 atoms): 49 s on 16 vCPUs (AMD EPYC).", "PBE0-D3(BJ) single points of the two unrelaxed fragments, in the DFT code (9 atoms): 9 s on 8 vCPUs (AMD EPYC)."]}